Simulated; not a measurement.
{"formula": "Rb2MgH4", "space_group": "Pnma", "property": "electronic permittivity and Born charges", "method": {"name": "HSE06 perturbation theory, with the ions held, on the structure from r²SCAN", "program": "dft", "known_error": "In our tests of HSE06 on 19 crystals without moments, the electronic permittivity was typically 2% from the measured one, and at worst 35% too low."}, "notes": ["The indices and the reflectance, at normal incidence, hold well below the gap and above the vibrations, and the polarisability is by Clausius and Mossotti's relation. A single permittivity is a mean over directions, and the single index and the reflectance follow from the mean electronic permittivity. The principal indices are listed lowest first, and the birefringence is their spread.", "Tensors have x along a and y in the plane of a and b, and a Born tensor is that of the atom at its site's listed position, with a row for each direction of the field. An element's sites are numbered in the structure's order.", "The structure's stability wasn't tested in HSE06.", "The remaining notes are on the crystal's structure and ground state.", "The gap in r²SCAN is typically 20 to 30% too narrow, by our tests."], "values": {"electronic_permittivity": 2.67, "refractive_index": 1.63, "principal_refractive_indices": [1.629, 1.632, 1.64], "birefringence": 0.011, "reflectance_below_the_gap": 0.058, "electronic_polarisability_Å3_per_formula_unit": 12.2, "electronic_permittivity_tensor": [[2.69, 0, 0], [0, 2.66, 0], [0, 0, 2.66]], "born_charges_e": [{"site": "Rb1", "mean": 1.08, "tensor": [[1.06, 0, -0.01], [0, 1.08, 0], [-0.02, 0, 1.09]]}, {"site": "Rb2", "mean": 1.14, "tensor": [[1.16, 0, 0], [0, 1.13, 0], [0, 0, 1.13]]}, {"site": "Mg", "mean": 1.26, "tensor": [[1.3, 0, -0.02], [0, 1.27, 0], [-0.02, 0, 1.22]]}, {"site": "H1", "mean": -0.87, "tensor": [[-0.84, 0, -0.06], [0, -0.82, 0], [-0.05, 0, -0.97]]}, {"site": "H2", "mean": -0.88, "tensor": [[-1.01, 0, 0.03], [0, -0.82, 0], [0.01, 0, -0.8]]}, {"site": "H3", "mean": -0.87, "tensor": [[-0.84, -0.04, 0.02], [-0.05, -0.92, 0.07], [0.01, 0.08, -0.83]]}]}, "structure": {"cell": {"a": 8.136, "b": 6.319, "c": 11.138}, "sites": [["Rb", "4c", 0.009, 0.25, 0.1979], ["Rb", "4c", 0.3462, 0.25, 0.9151], ["Mg", "4c", 0.2762, 0.25, 0.5794], ["H", "4c", 0.188, 0.25, 0.4259], ["H", "4c", 0.5013, 0.25, 0.5801], ["H", "8d", 0.1935, 0.0126, 0.6534]], "relaxed_in": "r²SCAN", "starting_structure": "a calculated one from the Materials Project"}, "ground_state": {"method": "r²SCAN", "program": "dft", "energy_above_hull_meV_per_atom": 27, "magnetic_order": "none"}, "notes_on_the_results": {"notes": ["The remaining notes are on the crystal's structure and ground state.", "The crystal lies 27 meV per atom above another structure of this formula, one built by analogy in space group I4/mmm."]}, "run_times": {"this_property": ["HSE06 single point (28 atoms, 8 k-points): 21 s on 16 vCPUs (Intel Xeon).", "HSE06 DFPT permittivity and Born charges with their ground state (28 atoms, 8 k-points, further k-points of its own for the field's response): 51 s on 32 vCPUs (Intel Xeon).", "Together these used 33 vCPU-minutes."]}}